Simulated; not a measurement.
{"formula": "MnCr2F8", "space_group": "I-42m", "property": "orbital make-up of the electronic states", "method": {"name": "r²SCAN+U (U = 1.7 eV on Mn and 1 eV on Cr), with Löwdin's projections of the states", "program": "our DFT code", "known_error": "In our tests on eleven compounds of Cr to Ni, VASP's U, which acts on other orbitals than our DFT code's, gave the d states 1 to 9 points more of the valence edge, in one made the lowest empty state another band's, and moved the d states' centre up by up to 0.4 eV and the anion's p down by up to 0.6 in the five where those were compared, while another choice of orbitals often changes a share by 10 to 60% of itself."}, "notes": ["Our DFT code projects the states on free atoms' orbitals, made orthogonal by Löwdin's method, and our own script averages over energy, so counts and shares are approximate.", "A shell's centre is the mean energy of the middle 80% of its filled states, over all its element's atoms, and its marks are the means around their 10% and 90% points. Its count includes its share of the bonds, so a formally empty shell has one too.", "What a shell has below the lowest energy that is counted, as in the 2s bands of N, O and F, is left out, so its count can be short.", "Energies are from the valence-band top, and states are counted down to −12 eV. A shell may have gaps between its marks, so its centre is a mean and needn't be a level. Weight in a distant band can pull a mark far out, and the centre too.", "The U lowers the filled states of the shell that it acts on and raises the empty ones, so these figures depend on its size.", "The shares of the highest filled and the lowest empty state are means over any states that are degenerate with them. Those within 0.3 eV can differ, since a flatter band nearby can outweigh that state.", "The rest of the states lies in shells that aren't named, such as most elements' outer s, or in no orbital, as between the atoms. Most metals' empty p shells aren't projected on, so their neighbours' counts and shares take in part of that weight.", "The remaining notes are on the crystal's structure and ground state.", "In our tests on five chlorides and bromides, the gap in r²SCAN with a U was up to 1.5 eV too narrow. We have tested no fluoride, whose gap may be several eV too narrow.", "r²SCAN+U can choose the wrong magnetic order, or give one to a crystal that really has none."], "caution": "The crystal's structure or ground state is in some doubt; see the notes after the results.", "structure": {"cell": {"a": 4.639, "c": 11.409}, "sites": [["Mn", "2a", 0, 0, 0], ["Cr", "4e", 0, 0, 0.3147], ["F", "8i", 0.2049, 0.2049, 0.1889], ["F", "8i", 0.2131, 0.2131, 0.4237]], "relaxed_in": "r²SCAN+U (U = 1.7 eV on Mn and 1 eV on Cr)", "starting_structure": "a calculated one from the Open Quantum Materials Database"}, "values": {"filled_shells": {"Mn 3d": {"electrons_per_atom": 5.1, "centre_eV": -1.4, "lower_mark_eV": -4.5, "upper_mark_eV": -0.3}, "Cr 3d": {"electrons_per_atom": 3.8, "centre_eV": -2.34, "lower_mark_eV": -5.7, "upper_mark_eV": -0.2}, "F 2p": {"electrons_per_atom": 5.6, "centre_eV": -3.95, "lower_mark_eV": -5.8, "upper_mark_eV": -1.9}}, "shares_within_0.3_eV_of_the_valence_band_top_percent": {"Cr 3d": 43, "F 2p": 32, "Mn 3d": 22, "the rest": 4}, "shares_within_0.3_eV_of_the_conduction_band_bottom_percent": {"Cr 3d": 77, "F 2p": 12, "Mn 3d": 1, "the rest": 10}, "shares_of_the_highest_filled_state_percent": {"Cr 3d": 39, "F 2p": 36, "Mn 3d": 21, "the rest": 3}, "shares_of_the_lowest_empty_state_percent": {"Cr 3d": 80, "F 2p": 9, "the rest": 11}, "other_spins_edge_below_the_valence_band_top_eV": 1.98, "other_spins_edge_above_the_conduction_band_bottom_eV": 1.28, "top_and_bottom_have_opposite_spins": false}, "ground_state": {"method": "r²SCAN+U", "program": "our DFT code", "energy_above_hull_meV_per_atom": 42, "magnetic_order": "ferromagnetic", "kind_of_order_is_decided_in_this_method": false}, "notes_on_the_results": {"notes": ["The remaining notes are on the crystal's structure and ground state.", "The magnetic order is undecided, since the lowest states are too close to rank with confidence.", "The gap depends on the order: in r²SCAN+U and on the same k-points, another state, with opposed spins and no net moment, has a gap that is 0.22 eV wider."]}, "run_times": {"this_property": ["Our DFT code, r²SCAN+U single point with density of states (11 atoms, 6×6×6 k-mesh, 13×13×13 k-mesh for the density of states, spin-polarised): 50 s on 16 vCPUs (AMD EPYC)."]}}